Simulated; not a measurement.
{"formula": "VCuGe2", "space_group": "P4/nmm", "property": "electric field gradients and quadrupole couplings", "method": {"name": "r²SCAN", "program": "dft", "known_error": "In our tests on 74 crystals, 83 quadrupole couplings of various elements lay typically 10% from the measured ones, and within 25% four times in five, though small ones can be far off."}, "notes": ["The gradients are for atoms at rest. Vzz is the tensor's principal value of largest size. A coupling is the size of eQVzz/h, for the isotope's tabulated quadrupole moment Q (Stone, IAEA, INDC(NDS)-0833, 2021). A site's number counts its element's sites in the structure's order."], "caution": "Some of these results are doubtful; see the notes after them.", "structure": {"origin_choice": 2, "cell": {"a": 3.591, "c": 8.632}, "sites": [["V", "2c", 0.25, 0.25, 0.2766], ["Cu", "2a", 0.75, 0.25, 0], ["Ge", "2b", 0.75, 0.25, 0.5], ["Ge", "2c", 0.25, 0.25, 0.8066]], "relaxed_in": "r²SCAN", "starting_structure": "a calculated one from the Open Quantum Materials Database"}, "values": {"sites": {"V": {"Vzz_1e21_V_per_m2": -2.29, "asymmetry": 0.0, "isotope": "51V", "quadrupole_coupling_size_MHz": 2.87, "highest_NQR_line_MHz": 0.616}, "Cu": {"Vzz_1e21_V_per_m2": 2.18, "asymmetry": 0.0, "Vzz_axis": "along c", "isotope": "63Cu", "quadrupole_coupling_size_MHz": 11.6, "highest_NQR_line_MHz": 5.81}, "Ge1": {"Vzz_1e21_V_per_m2": -7.05, "asymmetry": 0.0, "isotope": "73Ge", "quadrupole_coupling_size_MHz": 33.4, "highest_NQR_line_MHz": 5.57}, "Ge2": {"Vzz_1e21_V_per_m2": 8.82, "asymmetry": 0.0, "isotope": "73Ge", "quadrupole_coupling_size_MHz": 41.8, "highest_NQR_line_MHz": 6.97}}}, "ground_state": {"method": "r²SCAN", "program": "dft", "energy_above_hull_meV_per_atom": 66, "magnetic_order": "none"}, "notes_on_the_results": {"notes": ["By Löwdin's projections, Cu's d orbitals hold 9.71 electrons, and dxy + dx²−y² − (dxz + dyz)/2 − dz² is +0.03, with z along the axis of Vzz. These counts move charge from anions to cations, so they compare only between sites with like neighbours, and to about 0.03 electron. A positive imbalance makes Vzz more positive, but uneven p orbitals, which aren't counted, often outweigh it.", "At V, Ge1 and Ge2, a coarser mesh of k-points may change the gradient by up to a quarter, or by 0.04 × 10²¹ V/m² where it is small."]}, "run_times": {"this_property": ["r²SCAN single point with electric field gradients (8 atoms, 3,468 k-points): 16 s on 16 vCPUs (AMD EPYC).", "r²SCAN single point with electric field gradients (8 atoms, 1,620 k-points): 27 s on 4 vCPUs (AMD EPYC).", "r²SCAN single point (8 atoms, 768 k-points): 21 s on 4 vCPUs (AMD EPYC).", "Together these used 7.5 vCPU-minutes."]}}